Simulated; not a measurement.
{"material": "amorphous Hf₀.₉Si₀.₁O₁.₄₅N₀.₃₆ on 4H-SiC", "family": "amorphous insulators on GaN and silicon carbide", "design": {"channel": "4H-SiC", "host": "Hf", "guest": "Si", "share": 0.1, "nitrogen": 0.2}, "what": "one periodic stack of amorphous Hf₀.₉Si₀.₁O₁.₄₅N₀.₃₆ and 4H-SiC(0001), with two interfaces", "formula": "Hf30C120H24N14O57Si123", "method": "Quenched from the melt with the learned potential PET-MAD, and partly relaxed in r²SCAN with the channel's inner planes held. The barriers use this stack's line-up, HSE06 edges for the channel, and dielectric-dependent PBE0 edges for the vibrating glass. The channel is two mirrored halves, whose backs are capped with hydrogen and face each other across a gap.", "check_against_measurements": {"summary": "Barriers for holes were compared with 18 photoemission values from three groups, mostly of simple oxides on GaN. A change of insulator within one group's values was 0.63 eV off, against 1.03 eV for predicting no change, but among the metal oxides alone it was hardly better than predicting no change. Barriers for electrons failed the same check (1.6 eV off, no better than no change), and oxynitrides, the interface's own dipole and the other properties are unchecked.", "properties": {"barrier for holes": {"bar": "missed, with an error in a change of 0.63 eV, where 0.5 was allowed and predicting no change gives 1.03", "least_change_taken_as_resolved": "0.65 eV"}}, "failed": {"barrier for electrons": "an error in a change of 1.63 eV, against a bar of 0.50 and 1.60 for predicting no change"}}, "known_limit": "Against 12 measured cases on GaN and SiC, ten of this method's conduction edges were within about 0.8 eV, as often high as low. MgO's was about 3 eV too low, and that of an oxide of Al and Ti 1.5 eV too high. So a change in the barrier for electrons between insulators was no better than predicting none.", "caveats": ["By our own rule, a cell is partly crystallised if its cations' strongest Bragg peak is over half a perfect crystal's. Glassy ones have 0.15 to 0.4 of it, and some lie between.", "The hybrid's gaps of these glasses can miss those of real films by about 2 eV either way. Silica's is 9.9 eV against a measured 8.9 (Afanas'ev and Stesmans, 2000), and MgO's barriers on GaN are 2.3 eV for holes and 0.1 for electrons, against a measured 1.2 and 2.8 (Supardan and colleagues, 2019)."], "against_photoemission": "This very pair wasn't compared. In the check's HfO₂ on 4H-SiC, the insulator's conduction edge over the channel's valence edge is 0.23 eV above one group's measured value, and the barrier for holes is 0.57 eV above one group's measured value. Nitrogen moves the valence edge, and this design may miss by another amount.", "quench_ps": 13.8, "partly_crystallised": false, "strongest_bragg_peak_of_the_cations": 0.326, "barriers_ev": {"electrons": 0.668, "holes": 1.138}, "r2scan_gap_at_one_k_point_ev": 1.398, "largest_force_left_ev_angstrom": 0.124, "structure_from_learned_potential": {"lattice_angstrom": [[9.228, 5.328, 0.0], [-9.228, 5.328, 0.0], [0.0, 0.0, 43.686]], "sites_fractional": [["Si", 0.9974, 0.4983, 0.6291], ["Si", 0.164, 0.8328, 0.6263], ["Si", 0.9975, 0.9973, 0.6283], ["Si", 0.1656, 0.3395, 0.6271], ["Si", 0.3341, 0.6697, 0.6267], ["Si", 0.3325, 0.1699, 0.6192], ["Si", 0.503, 0.5093, 0.6282], ["Si", 0.6655, 0.8421, 0.6317], ["Si", 0.5007, 0.0027, 0.6267], ["Si", 0.6666, 0.3363, 0.6259], ["Si", 0.8337, 0.666, 0.6272], ["Si", 0.8346, 0.1707, 0.627], ["C", 0.165, 0.6664, 0.6136], ["C", 0.3321, 0.0013, 0.6128], ["C", 0.164, 0.1682, 0.614], ["C", 0.3349, 0.5034, 0.6128], ["C", 0.4999, 0.8364, 0.613], ["C", 0.4988, 0.3382, 0.613], ["C", 0.6696, 0.6741, 0.6144], ["C", 0.8335, 0.0017, 0.6142], ["C", 0.6655, 0.1685, 0.6126], ["C", 0.8343, 0.5011, 0.6126], ["C", 0.9994, 0.8334, 0.6126], ["C", 0.9994, 0.3362, 0.6124], ["Si", 0.1657, 0.6658, 0.5699], ["Si", 0.3331, 0.9995, 0.5687], ["Si", 0.1652, 0.1668, 0.5692], ["Si", 0.3339, 0.5013, 0.5697], ["Si", 0.5008, 0.8336, 0.5699], ["Si", 0.5003, 0.335, 0.5688], ["Si", 0.6673, 0.669, 0.5706], ["Si", 0.8326, 0.9992, 0.5705], ["Si", 0.667, 0.1668, 0.5695], ["Si", 0.8343, 0.5003, 0.5697], ["Si", 0.999, 0.8326, 0.5696], ["Si", 0.9997, 0.3343, 0.5697], ["C", 0.1667, 0.5, 0.5554], ["C", 0.3333, 0.8333, 0.5554], ["C", 0.1667, 1.0, 0.5554], ["C", 0.3333, 0.3333, 0.5554], ["C", 0.5, 0.6667, 0.5554], ["C", 0.5, 0.1667, 0.5554], ["C", 0.6667, 0.5, 0.5554], ["C", 0.8333, 0.8333, 0.5554], ["C", 0.6667, 1.0, 0.5554], ["C", 0.8333, 0.3333, 0.5554], ["C", 0.0, 0.6667, 0.5554], ["C", 0.0, 0.1667, 0.5554], ["Si", 0.1667, 0.5, 0.512], ["Si", 0.3333, 0.8333, 0.512], ["Si", 0.1667, 1.0, 0.512], ["Si", 0.3333, 0.3333, 0.512], ["Si", 0.5, 0.6667, 0.512], ["Si", 0.5, 0.1667, 0.512], ["Si", 0.6667, 0.5, 0.512], ["Si", 0.8333, 0.8333, 0.512], ["Si", 0.6667, 1.0, 0.512], ["Si", 0.8333, 0.3333, 0.512], ["Si", 0.0, 0.6667, 0.512], ["Si", 0.0, 0.1667, 0.512], ["C", 0.1667, 0.6667, 0.4976], ["C", 0.3333, 0.0, 0.4976], ["C", 0.1667, 0.1667, 0.4976], ["C", 0.3333, 0.5, 0.4976], ["C", 0.5, 0.8333, 0.4976], ["C", 0.5, 0.3333, 0.4976], ["C", 0.6667, 0.6667, 0.4976], ["C", 0.8333, 0.0, 0.4976], ["C", 0.6667, 0.1667, 0.4976], ["C", 0.8333, 0.5, 0.4976], ["C", 0.0, 0.8333, 0.4976], ["C", 0.0, 0.3333, 0.4976], ["Si", 0.1667, 0.6667, 0.4544], ["Si", 0.3333, 0.0, 0.4544], ["Si", 0.1667, 0.1667, 0.4544], ["Si", 0.3333, 0.5, 0.4544], ["Si", 0.5, 0.8333, 0.4544], ["Si", 0.5, 0.3333, 0.4544], ["Si", 0.6667, 0.6667, 0.4544], ["Si", 0.8333, 0.0, 0.4544], ["Si", 0.6667, 0.1667, 0.4544], ["Si", 0.8333, 0.5, 0.4544], ["Si", 0.0, 0.8333, 0.4544], ["Si", 0.0, 0.3333, 0.4544], ["C", 1.0, 0.5, 0.4401], ["C", 0.1667, 0.8333, 0.4401], ["C", 0.0, 0.0, 0.4401], ["C", 0.1667, 0.3333, 0.4401], ["C", 0.3333, 0.6667, 0.4401], ["C", 0.3333, 0.1667, 0.4401], ["C", 0.5, 0.5, 0.4401], ["C", 0.6667, 0.8333, 0.4401], ["C", 0.5, 1.0, 0.4401], ["C", 0.6667, 0.3333, 0.4401], ["C", 0.8333, 0.6667, 0.4401], ["C", 0.8333, 0.1667, 0.4401], ["Si", 1.0, 0.5, 0.3968], ["Si", 0.1667, 0.8333, 0.3968], ["Si", 0.0, 0.0, 0.3968], ["Si", 0.1667, 0.3333, 0.3968], ["Si", 0.3333, 0.6667, 0.3968], ["Si", 0.3333, 0.1667, 0.3968], ["Si", 0.5, 0.5, 0.3968], ["Si", 0.6667, 0.8333, 0.3968], ["Si", 0.5, 1.0, 0.3968], ["Si", 0.6667, 0.3333, 0.3968], ["Si", 0.8333, 0.6667, 0.3968], ["Si", 0.8333, 0.1667, 0.3968], ["C", 0.1667, 0.6667, 0.3823], ["C", 0.3333, 0.0, 0.3823], ["C", 0.1667, 0.1667, 0.3823], ["C", 0.3333, 0.5, 0.3823], ["C", 0.5, 0.8333, 0.3823], ["C", 0.5, 0.3333, 0.3823], ["C", 0.6667, 0.6667, 0.3823], ["C", 0.8333, 0.0, 0.3823], ["C", 0.6667, 0.1667, 0.3823], ["C", 0.8333, 0.5, 0.3823], ["C", 0.0, 0.8333, 0.3823], ["C", 0.0, 0.3333, 0.3823], ["H", 0.1667, 0.6667, 0.3578], ["H", 0.3333, 0.0, 0.3578], ["H", 0.1667, 0.1667, 0.3578], ["H", 0.3333, 0.5, 0.3578], ["H", 0.5, 0.8333, 0.3578], ["H", 0.5, 0.3333, 0.3578], ["H", 0.6667, 0.6667, 0.3578], ["H", 0.8333, 0.0, 0.3578], ["H", 0.6667, 0.1667, 0.3578], ["H", 0.8333, 0.5, 0.3578], ["H", 0.0, 0.8333, 0.3578], ["H", 0.0, 0.3333, 0.3578], ["Si", 0.9996, 0.5045, 0.9982], ["Si", 0.1659, 0.8364, 0.0001], ["Si", 0.9991, 0.0031, 0.9982], ["Si", 0.1698, 0.334, 0.9959], ["Si", 0.3335, 0.6684, 0.9993], ["Si", 0.3348, 0.1663, 0.0027], ["Si", 0.5021, 0.5037, 0.0026], ["Si", 0.6646, 0.8388, 0.9998], ["Si", 0.4949, 0.0005, 0.0014], ["Si", 0.6654, 0.3366, 0.9994], ["Si", 0.83, 0.6688, 0.9982], ["Si", 0.8327, 0.1699, 0.9995], ["C", 0.1665, 0.6686, 0.0135], ["C", 0.3302, 0.9988, 0.016], ["C", 0.1654, 0.1685, 0.0131], ["C", 0.331, 0.4996, 0.0136], ["C", 0.4974, 0.8342, 0.0148], ["C", 0.5008, 0.3355, 0.0155], ["C", 0.668, 0.6722, 0.0146], ["C", 0.8345, 0.0044, 0.014], ["C", 0.666, 0.1694, 0.0138], ["C", 0.8331, 0.5031, 0.0135], ["C", 0.9976, 0.8356, 0.0132], ["C", 0.0028, 0.3369, 0.0117], ["Si", 0.1666, 0.6669, 0.0572], ["Si", 0.3324, 0.9991, 0.0584], ["Si", 0.1656, 0.1672, 0.0571], ["Si", 0.332, 0.4993, 0.0573], ["Si", 0.4994, 0.833, 0.0577], ["Si", 0.5006, 0.3338, 0.0582], ["Si", 0.6676, 0.6681, 0.0577], ["Si", 0.8339, 0.0008, 0.0573], ["Si", 0.667, 0.1674, 0.0574], ["Si", 0.8335, 0.5008, 0.0571], ["Si", 0.9992, 0.8338, 0.057], ["Si", 0.0011, 0.3341, 0.0565], ["C", 0.1667, 0.5, 0.0719], ["C", 0.3333, 0.8333, 0.0719], ["C", 0.1667, 1.0, 0.0719], ["C", 0.3333, 0.3333, 0.0719], ["C", 0.5, 0.6667, 0.0719], ["C", 0.5, 0.1667, 0.0719], ["C", 0.6667, 0.5, 0.0719], ["C", 0.8333, 0.8333, 0.0719], ["C", 0.6667, 1.0, 0.0719], ["C", 0.8333, 0.3333, 0.0719], ["C", 0.0, 0.6667, 0.0719], ["C", 0.0, 0.1667, 0.0719], ["Si", 0.1667, 0.5, 0.1153], ["Si", 0.3333, 0.8333, 0.1153], ["Si", 0.1667, 1.0, 0.1153], ["Si", 0.3333, 0.3333, 0.1153], ["Si", 0.5, 0.6667, 0.1153], ["Si", 0.5, 0.1667, 0.1153], ["Si", 0.6667, 0.5, 0.1153], ["Si", 0.8333, 0.8333, 0.1153], ["Si", 0.6667, 1.0, 0.1153], ["Si", 0.8333, 0.3333, 0.1153], ["Si", 0.0, 0.6667, 0.1153], ["Si", 0.0, 0.1667, 0.1153], ["C", 0.1667, 0.6667, 0.1297], ["C", 0.3333, 0.0, 0.1297], ["C", 0.1667, 0.1667, 0.1297], ["C", 0.3333, 0.5, 0.1297], ["C", 0.5, 0.8333, 0.1297], ["C", 0.5, 0.3333, 0.1297], ["C", 0.6667, 0.6667, 0.1297], ["C", 0.8333, 0.0, 0.1297], ["C", 0.6667, 0.1667, 0.1297], ["C", 0.8333, 0.5, 0.1297], ["C", 0.0, 0.8333, 0.1297], ["C", 0.0, 0.3333, 0.1297], ["Si", 0.1667, 0.6667, 0.1729], ["Si", 0.3333, 0.0, 0.1729], ["Si", 0.1667, 0.1667, 0.1729], ["Si", 0.3333, 0.5, 0.1729], ["Si", 0.5, 0.8333, 0.1729], ["Si", 0.5, 0.3333, 0.1729], ["Si", 0.6667, 0.6667, 0.1729], ["Si", 0.8333, 0.0, 0.1729], ["Si", 0.6667, 0.1667, 0.1729], ["Si", 0.8333, 0.5, 0.1729], ["Si", 0.0, 0.8333, 0.1729], ["Si", 0.0, 0.3333, 0.1729], ["C", 1.0, 0.5, 0.1872], ["C", 0.1667, 0.8333, 0.1872], ["C", 0.0, 0.0, 0.1872], ["C", 0.1667, 0.3333, 0.1872], ["C", 0.3333, 0.6667, 0.1872], ["C", 0.3333, 0.1667, 0.1872], ["C", 0.5, 0.5, 0.1872], ["C", 0.6667, 0.8333, 0.1872], ["C", 0.5, 1.0, 0.1872], ["C", 0.6667, 0.3333, 0.1872], ["C", 0.8333, 0.6667, 0.1872], ["C", 0.8333, 0.1667, 0.1872], ["Si", 1.0, 0.5, 0.2305], ["Si", 0.1667, 0.8333, 0.2305], ["Si", 0.0, 0.0, 0.2305], ["Si", 0.1667, 0.3333, 0.2305], ["Si", 0.3333, 0.6667, 0.2305], ["Si", 0.3333, 0.1667, 0.2305], ["Si", 0.5, 0.5, 0.2305], ["Si", 0.6667, 0.8333, 0.2305], ["Si", 0.5, 1.0, 0.2305], ["Si", 0.6667, 0.3333, 0.2305], ["Si", 0.8333, 0.6667, 0.2305], ["Si", 0.8333, 0.1667, 0.2305], ["C", 0.1667, 0.6667, 0.245], ["C", 0.3333, 0.0, 0.245], ["C", 0.1667, 0.1667, 0.245], ["C", 0.3333, 0.5, 0.245], ["C", 0.5, 0.8333, 0.245], ["C", 0.5, 0.3333, 0.245], ["C", 0.6667, 0.6667, 0.245], ["C", 0.8333, 0.0, 0.245], ["C", 0.6667, 0.1667, 0.245], ["C", 0.8333, 0.5, 0.245], ["C", 0.0, 0.8333, 0.245], ["C", 0.0, 0.3333, 0.245], ["H", 0.1667, 0.6667, 0.2695], ["H", 0.3333, 0.0, 0.2695], ["H", 0.1667, 0.1667, 0.2695], ["H", 0.3333, 0.5, 0.2695], ["H", 0.5, 0.8333, 0.2695], ["H", 0.5, 0.3333, 0.2695], ["H", 0.6667, 0.6667, 0.2695], ["H", 0.8333, 0.0, 0.2695], ["H", 0.6667, 0.1667, 0.2695], ["H", 0.8333, 0.5, 0.2695], ["H", 0.0, 0.8333, 0.2695], ["H", 0.0, 0.3333, 0.2695], ["O", 0.1605, 0.3481, 0.6635], ["O", 0.4922, 0.0158, 0.7224], ["N", 0.332, 0.5602, 0.8906], ["Hf", 0.6437, 0.481, 0.9332], ["Hf", 0.7384, 0.5263, 0.775], ["Hf", 0.7794, 0.465, 0.6973], ["Si", 0.8494, 0.6747, 0.8753], ["O", 0.8272, 0.7888, 0.7181], ["O", 0.7974, 0.7415, 0.7854], ["O", 0.4885, 0.0645, 0.8516], ["O", 0.6521, 0.8799, 0.7912], ["O", 0.1559, 0.3028, 0.838], ["O", 0.9354, 0.6711, 0.8453], ["O", 0.2685, 0.0504, 0.898], ["N", 0.965, 0.2268, 0.7859], ["O", 0.1911, 0.9299, 0.8453], ["Hf", 0.2105, 0.0593, 0.7626], ["Hf", 0.12, 0.7366, 0.8207], ["O", 0.999, 0.519, 0.9605], ["O", 0.3371, 0.6595, 0.9617], ["O", 0.674, 0.9205, 0.8524], ["Hf", 0.4403, 0.7057, 0.7873], ["N", 0.8247, 0.6691, 0.9576], ["Hf", 0.3744, 0.4203, 0.8206], ["O", 0.8166, 0.02, 0.9102], ["Hf", 0.743, 0.8478, 0.7508], ["Hf", 0.9891, 0.8277, 0.6937], ["O", 0.3703, 0.2238, 0.7366], ["Hf", 0.1461, 0.4682, 0.6971], ["O", 0.9607, 0.5693, 0.7829], ["Hf", 0.5368, 0.2292, 0.8167], ["O", 0.325, 0.4837, 0.7796], ["O", 0.7504, 0.2626, 0.8376], ["N", 0.5385, 0.4198, 0.7952], ["Hf", 0.5316, 0.7186, 0.8744], ["O", 0.4187, 0.1013, 0.783], ["Hf", 0.8991, 0.3641, 0.8041], ["O", 0.027, 0.3217, 0.7273], ["O", 0.783, 0.5296, 0.8969], ["Hf", 0.2612, 0.1862, 0.93], ["O", 0.8283, 0.1733, 0.6638], ["O", 0.9561, 0.6272, 0.7193], ["Hf", 0.4332, 0.4415, 0.7462], ["O", 0.0593, 0.5111, 0.8319], ["Si", 0.0631, 0.1845, 0.8103], ["Hf", 0.1728, 0.1038, 0.8596], ["Hf", 0.9826, 0.2244, 0.9257], ["O", 0.8491, 0.6591, 0.6651], ["O", 0.6106, 0.6668, 0.9134], ["Hf", 0.0156, 0.6835, 0.9361], ["O", 0.9975, 0.3713, 0.8978], ["O", 0.6609, 0.3496, 0.9619], ["O", 0.4899, 0.001, 0.6641], ["O", 0.943, 0.8002, 0.9011], ["Hf", 0.6319, 0.0078, 0.9367], ["O", 0.5153, 0.53, 0.6651], ["N", 0.2484, 0.6807, 0.7193], ["O", 0.8289, 0.172, 0.9611], ["O", 0.2798, 0.7474, 0.849], ["Si", 0.956, 0.1721, 0.7473], ["O", 0.3422, 0.1556, 0.9661], ["O", 0.1691, 0.8384, 0.6641], ["N", 0.6409, 0.4551, 0.7328], ["Hf", 0.3684, 0.528, 0.9349], ["Hf", 0.3213, 0.907, 0.879], ["O", 0.2111, 0.1988, 0.7935], ["O", 0.4316, 0.3657, 0.9162], ["O", 0.6594, 0.3516, 0.6622], ["O", 0.1569, 0.8333, 0.9623], ["Hf", 0.7781, 0.8518, 0.8236], ["O", 0.119, 0.8588, 0.7818], ["O", 0.3336, 0.6705, 0.665], ["O", 0.0049, 0.9814, 0.6652], ["Hf", 0.4972, 0.6676, 0.6931], ["Hf", 0.8147, 0.8473, 0.9343], ["O", 0.7282, 0.7083, 0.8596], ["O", 0.4876, 0.0021, 0.9643], ["O", 0.328, 0.4626, 0.7114], ["N", 0.5387, 0.6862, 0.7421], ["O", 0.1058, 0.1674, 0.8982], ["Hf", 0.6766, 0.0988, 0.8683], ["O", 0.6822, 0.1766, 0.9082], ["O", 0.3799, 0.2505, 0.8444], ["N", 0.6693, 0.8588, 0.9612], ["Hf", 0.6871, 0.0609, 0.6959], ["O", 0.9964, 0.0062, 0.9593], ["N", 0.6446, 0.8546, 0.6708], ["Hf", 0.562, 0.2166, 0.7446], ["O", 0.0416, 0.0765, 0.7461], ["O", 0.1487, 0.707, 0.8998], ["Hf", 0.1479, 0.5426, 0.875], ["O", 0.5116, 0.5113, 0.9651], ["O", 0.9944, 0.4913, 0.6671], ["Hf", 0.1193, 0.7085, 0.7507], ["O", 0.2636, 0.7256, 0.7861], ["N", 0.4753, 0.6365, 0.8293], ["O", 0.5009, 0.8912, 0.8971], ["N", 0.7077, 0.3111, 0.781], ["O", 0.179, 0.9038, 0.723], ["N", 0.982, 0.0241, 0.8295], ["Hf", 0.3259, 0.8681, 0.6963], ["N", 0.7895, 0.0482, 0.7337], ["O", 0.7264, 0.2672, 0.713], ["N", 0.1813, 0.3296, 0.9539]]}, "structure_after_r2scan": {"lattice_angstrom": [[9.228, 5.328, 0.0], [-9.228, 5.328, 0.0], [0.0, 0.0, 43.686]], "sites_fractional": [["Si", 0.9973, 0.4952, 0.6283], ["Si", 0.1647, 0.8326, 0.6267], ["Si", 0.9973, 0.9978, 0.6285], ["Si", 0.1651, 0.338, 0.627], ["Si", 0.3328, 0.6686, 0.6261], ["Si", 0.333, 0.1685, 0.6197], ["Si", 0.5013, 0.5052, 0.6283], ["Si", 0.6625, 0.8343, 0.6319], ["Si", 0.5024, 0.0018, 0.6269], ["Si", 0.6687, 0.3361, 0.6274], ["Si", 0.8378, 0.6663, 0.6289], ["Si", 0.8349, 0.1668, 0.6271], ["C", 0.1641, 0.6658, 0.6133], ["C", 0.3331, 0.0004, 0.6129], ["C", 0.1646, 0.1673, 0.6138], ["C", 0.3345, 0.5021, 0.6126], ["C", 0.5002, 0.8348, 0.6128], ["C", 0.5002, 0.3361, 0.6134], ["C", 0.6705, 0.67, 0.615], ["C", 0.8317, 0.9975, 0.6141], ["C", 0.6671, 0.1685, 0.6131], ["C", 0.8346, 0.5008, 0.613], ["C", 0.0005, 0.8341, 0.6131], ["C", 0.9987, 0.3329, 0.612], ["Si", 0.1652, 0.6657, 0.5699], ["Si", 0.3333, 0.9994, 0.5688], ["Si", 0.1654, 0.1666, 0.5692], ["Si", 0.3337, 0.501, 0.5698], ["Si", 0.5012, 0.8336, 0.57], ["Si", 0.5006, 0.3346, 0.5691], ["Si", 0.6678, 0.6684, 0.571], ["Si", 0.8321, 0.9981, 0.5706], ["Si", 0.6674, 0.167, 0.5699], ["Si", 0.8341, 0.5002, 0.57], ["Si", 0.999, 0.8326, 0.5699], ["Si", 0.9994, 0.3337, 0.5696], ["C", 0.1667, 0.5, 0.5554], ["C", 0.3333, 0.8333, 0.5554], ["C", 0.1667, 1.0, 0.5554], ["C", 0.3333, 0.3333, 0.5554], ["C", 0.5, 0.6667, 0.5554], ["C", 0.5, 0.1667, 0.5554], ["C", 0.6667, 0.5, 0.5554], ["C", 0.8333, 0.8333, 0.5554], ["C", 0.6667, 1.0, 0.5554], ["C", 0.8333, 0.3333, 0.5554], ["C", 0.0, 0.6667, 0.5554], ["C", 0.0, 0.1667, 0.5554], ["Si", 0.1667, 0.5, 0.512], ["Si", 0.3333, 0.8333, 0.512], ["Si", 0.1667, 1.0, 0.512], ["Si", 0.3333, 0.3333, 0.512], ["Si", 0.5, 0.6667, 0.512], ["Si", 0.5, 0.1667, 0.512], ["Si", 0.6667, 0.5, 0.512], ["Si", 0.8333, 0.8333, 0.512], ["Si", 0.6667, 1.0, 0.512], ["Si", 0.8333, 0.3333, 0.512], ["Si", 0.0, 0.6667, 0.512], ["Si", 0.0, 0.1667, 0.512], ["C", 0.1667, 0.6667, 0.4976], ["C", 0.3333, 0.0, 0.4976], ["C", 0.1667, 0.1667, 0.4976], ["C", 0.3333, 0.5, 0.4976], ["C", 0.5, 0.8333, 0.4976], ["C", 0.5, 0.3333, 0.4976], ["C", 0.6667, 0.6667, 0.4976], ["C", 0.8333, 0.0, 0.4976], ["C", 0.6667, 0.1667, 0.4976], ["C", 0.8333, 0.5, 0.4976], ["C", 0.0, 0.8333, 0.4976], ["C", 0.0, 0.3333, 0.4976], ["Si", 0.1667, 0.6667, 0.4544], ["Si", 0.3333, 0.0, 0.4544], ["Si", 0.1667, 0.1667, 0.4544], ["Si", 0.3333, 0.5, 0.4544], ["Si", 0.5, 0.8333, 0.4544], ["Si", 0.5, 0.3333, 0.4544], ["Si", 0.6667, 0.6667, 0.4544], ["Si", 0.8333, 0.0, 0.4544], ["Si", 0.6667, 0.1667, 0.4544], ["Si", 0.8333, 0.5, 0.4544], ["Si", 0.0, 0.8333, 0.4544], ["Si", 0.0, 0.3333, 0.4544], ["C", 1.0, 0.5, 0.4401], ["C", 0.1667, 0.8333, 0.4401], ["C", 0.0, 0.0, 0.4401], ["C", 0.1667, 0.3333, 0.4401], ["C", 0.3333, 0.6667, 0.4401], ["C", 0.3333, 0.1667, 0.4401], ["C", 0.5, 0.5, 0.4401], ["C", 0.6667, 0.8333, 0.4401], ["C", 0.5, 1.0, 0.4401], ["C", 0.6667, 0.3333, 0.4401], ["C", 0.8333, 0.6667, 0.4401], ["C", 0.8333, 0.1667, 0.4401], ["Si", 1.0, 0.5, 0.3968], ["Si", 0.1667, 0.8333, 0.3968], ["Si", 0.0, 0.0, 0.3968], ["Si", 0.1667, 0.3333, 0.3968], ["Si", 0.3333, 0.6667, 0.3968], ["Si", 0.3333, 0.1667, 0.3968], ["Si", 0.5, 0.5, 0.3968], ["Si", 0.6667, 0.8333, 0.3968], ["Si", 0.5, 1.0, 0.3968], ["Si", 0.6667, 0.3333, 0.3968], ["Si", 0.8333, 0.6667, 0.3968], ["Si", 0.8333, 0.1667, 0.3968], ["C", 0.1667, 0.6667, 0.3823], ["C", 0.3333, 0.0, 0.3823], ["C", 0.1667, 0.1667, 0.3823], ["C", 0.3333, 0.5, 0.3823], ["C", 0.5, 0.8333, 0.3823], ["C", 0.5, 0.3333, 0.3823], ["C", 0.6667, 0.6667, 0.3823], ["C", 0.8333, 0.0, 0.3823], ["C", 0.6667, 0.1667, 0.3823], ["C", 0.8333, 0.5, 0.3823], ["C", 0.0, 0.8333, 0.3823], ["C", 0.0, 0.3333, 0.3823], ["H", 0.1667, 0.6667, 0.3578], ["H", 0.3333, 0.0, 0.3578], ["H", 0.1667, 0.1667, 0.3578], ["H", 0.3333, 0.5, 0.3578], ["H", 0.5, 0.8333, 0.3578], ["H", 0.5, 0.3333, 0.3578], ["H", 0.6667, 0.6667, 0.3578], ["H", 0.8333, 0.0, 0.3578], ["H", 0.6667, 0.1667, 0.3578], ["H", 0.8333, 0.5, 0.3578], ["H", 0.0, 0.8333, 0.3578], ["H", 0.0, 0.3333, 0.3578], ["Si", 0.9998, 0.5003, 0.9989], ["Si", 0.1656, 0.8326, 0.0001], ["Si", 0.9978, 0.9988, 0.9983], ["Si", 0.1704, 0.329, 0.9966], ["Si", 0.3336, 0.6647, 0.9996], ["Si", 0.334, 0.1625, 0.0031], ["Si", 0.5032, 0.4998, 0.0028], ["Si", 0.6648, 0.8338, 0.9998], ["Si", 0.4951, 0.9968, 0.0018], ["Si", 0.6658, 0.3325, 0.0002], ["Si", 0.8314, 0.6652, 0.9985], ["Si", 0.8323, 0.1651, 0.9992], ["C", 0.1669, 0.6656, 0.0138], ["C", 0.3303, 0.9954, 0.0161], ["C", 0.1649, 0.1639, 0.0136], ["C", 0.3324, 0.4966, 0.0138], ["C", 0.4978, 0.8309, 0.0148], ["C", 0.5005, 0.3319, 0.0157], ["C", 0.6684, 0.6682, 0.0147], ["C", 0.8339, 0.0006, 0.0141], ["C", 0.6664, 0.1657, 0.014], ["C", 0.8334, 0.4995, 0.014], ["C", 0.9982, 0.8329, 0.0133], ["C", 0.0024, 0.3327, 0.0117], ["Si", 0.1668, 0.6666, 0.0572], ["Si", 0.3323, 0.9983, 0.0584], ["Si", 0.1654, 0.1662, 0.0572], ["Si", 0.3323, 0.4988, 0.0573], ["Si", 0.4994, 0.8324, 0.0576], ["Si", 0.5005, 0.3332, 0.0583], ["Si", 0.6677, 0.6675, 0.0576], ["Si", 0.8336, 0.0001, 0.0572], ["Si", 0.6671, 0.1667, 0.0574], ["Si", 0.8334, 0.5003, 0.0572], ["Si", 0.9992, 0.8333, 0.057], ["Si", 0.0009, 0.3332, 0.0565], ["C", 0.1667, 0.5, 0.0719], ["C", 0.3333, 0.8333, 0.0719], ["C", 0.1667, 1.0, 0.0719], ["C", 0.3333, 0.3333, 0.0719], ["C", 0.5, 0.6667, 0.0719], ["C", 0.5, 0.1667, 0.0719], ["C", 0.6667, 0.5, 0.0719], ["C", 0.8333, 0.8333, 0.0719], ["C", 0.6667, 1.0, 0.0719], ["C", 0.8333, 0.3333, 0.0719], ["C", 0.0, 0.6667, 0.0719], ["C", 0.0, 0.1667, 0.0719], ["Si", 0.1667, 0.5, 0.1153], ["Si", 0.3333, 0.8333, 0.1153], ["Si", 0.1667, 1.0, 0.1153], ["Si", 0.3333, 0.3333, 0.1153], ["Si", 0.5, 0.6667, 0.1153], ["Si", 0.5, 0.1667, 0.1153], ["Si", 0.6667, 0.5, 0.1153], ["Si", 0.8333, 0.8333, 0.1153], ["Si", 0.6667, 1.0, 0.1153], ["Si", 0.8333, 0.3333, 0.1153], ["Si", 0.0, 0.6667, 0.1153], ["Si", 0.0, 0.1667, 0.1153], ["C", 0.1667, 0.6667, 0.1297], ["C", 0.3333, 0.0, 0.1297], ["C", 0.1667, 0.1667, 0.1297], ["C", 0.3333, 0.5, 0.1297], ["C", 0.5, 0.8333, 0.1297], ["C", 0.5, 0.3333, 0.1297], ["C", 0.6667, 0.6667, 0.1297], ["C", 0.8333, 0.0, 0.1297], ["C", 0.6667, 0.1667, 0.1297], ["C", 0.8333, 0.5, 0.1297], ["C", 0.0, 0.8333, 0.1297], ["C", 0.0, 0.3333, 0.1297], ["Si", 0.1667, 0.6667, 0.1729], ["Si", 0.3333, 0.0, 0.1729], ["Si", 0.1667, 0.1667, 0.1729], ["Si", 0.3333, 0.5, 0.1729], ["Si", 0.5, 0.8333, 0.1729], ["Si", 0.5, 0.3333, 0.1729], ["Si", 0.6667, 0.6667, 0.1729], ["Si", 0.8333, 0.0, 0.1729], ["Si", 0.6667, 0.1667, 0.1729], ["Si", 0.8333, 0.5, 0.1729], ["Si", 0.0, 0.8333, 0.1729], ["Si", 0.0, 0.3333, 0.1729], ["C", 1.0, 0.5, 0.1872], ["C", 0.1667, 0.8333, 0.1872], ["C", 0.0, 0.0, 0.1872], ["C", 0.1667, 0.3333, 0.1872], ["C", 0.3333, 0.6667, 0.1872], ["C", 0.3333, 0.1667, 0.1872], ["C", 0.5, 0.5, 0.1872], ["C", 0.6667, 0.8333, 0.1872], ["C", 0.5, 1.0, 0.1872], ["C", 0.6667, 0.3333, 0.1872], ["C", 0.8333, 0.6667, 0.1872], ["C", 0.8333, 0.1667, 0.1872], ["Si", 1.0, 0.5, 0.2305], ["Si", 0.1667, 0.8333, 0.2305], ["Si", 0.0, 0.0, 0.2305], ["Si", 0.1667, 0.3333, 0.2305], ["Si", 0.3333, 0.6667, 0.2305], ["Si", 0.3333, 0.1667, 0.2305], ["Si", 0.5, 0.5, 0.2305], ["Si", 0.6667, 0.8333, 0.2305], ["Si", 0.5, 1.0, 0.2305], ["Si", 0.6667, 0.3333, 0.2305], ["Si", 0.8333, 0.6667, 0.2305], ["Si", 0.8333, 0.1667, 0.2305], ["C", 0.1667, 0.6667, 0.245], ["C", 0.3333, 0.0, 0.245], ["C", 0.1667, 0.1667, 0.245], ["C", 0.3333, 0.5, 0.245], ["C", 0.5, 0.8333, 0.245], ["C", 0.5, 0.3333, 0.245], ["C", 0.6667, 0.6667, 0.245], ["C", 0.8333, 0.0, 0.245], ["C", 0.6667, 0.1667, 0.245], ["C", 0.8333, 0.5, 0.245], ["C", 0.0, 0.8333, 0.245], ["C", 0.0, 0.3333, 0.245], ["H", 0.1667, 0.6667, 0.2695], ["H", 0.3333, 0.0, 0.2695], ["H", 0.1667, 0.1667, 0.2695], ["H", 0.3333, 0.5, 0.2695], ["H", 0.5, 0.8333, 0.2695], ["H", 0.5, 0.3333, 0.2695], ["H", 0.6667, 0.6667, 0.2695], ["H", 0.8333, 0.0, 0.2695], ["H", 0.6667, 0.1667, 0.2695], ["H", 0.8333, 0.5, 0.2695], ["H", 0.0, 0.8333, 0.2695], ["H", 0.0, 0.3333, 0.2695], ["O", 0.1571, 0.3445, 0.6632], ["O", 0.5064, 0.9823, 0.7221], ["N", 0.3303, 0.5327, 0.8922], ["Hf", 0.6493, 0.4728, 0.9336], ["Hf", 0.7511, 0.4876, 0.7781], ["Hf", 0.7975, 0.4492, 0.6995], ["Si", 0.8611, 0.6546, 0.8759], ["O", 0.8701, 0.7273, 0.7246], ["O", 0.8029, 0.7008, 0.7865], ["O", 0.5022, 0.0265, 0.8514], ["O", 0.6553, 0.8318, 0.7883], ["O", 0.1614, 0.2542, 0.8366], ["O", 0.9492, 0.6365, 0.848], ["O", 0.2814, 0.0239, 0.8982], ["N", 0.9769, 0.1806, 0.7833], ["O", 0.1958, 0.893, 0.8456], ["Hf", 0.2298, 0.0204, 0.7621], ["Hf", 0.1252, 0.6972, 0.821], ["O", 0.0001, 0.5137, 0.9613], ["O", 0.3356, 0.6511, 0.9621], ["O", 0.6695, 0.8788, 0.8513], ["Hf", 0.4468, 0.6572, 0.7865], ["N", 0.8285, 0.6649, 0.9581], ["Hf", 0.3865, 0.3739, 0.8205], ["O", 0.8128, 0.0073, 0.9085], ["Hf", 0.7537, 0.7973, 0.7495], ["Hf", 0.0103, 0.848, 0.6939], ["O", 0.3834, 0.1877, 0.7352], ["Hf", 0.1281, 0.4449, 0.6987], ["O", 0.971, 0.5361, 0.7855], ["Hf", 0.5547, 0.1871, 0.8173], ["O", 0.3516, 0.4361, 0.7778], ["O", 0.7689, 0.219, 0.837], ["N", 0.5728, 0.3857, 0.8044], ["Hf", 0.5282, 0.6834, 0.874], ["O", 0.4321, 0.0683, 0.7822], ["Hf", 0.9141, 0.3221, 0.8031], ["O", 0.0333, 0.276, 0.7255], ["O", 0.8067, 0.5221, 0.901], ["Hf", 0.2786, 0.1686, 0.9274], ["O", 0.8331, 0.1597, 0.6638], ["O", 0.9874, 0.5173, 0.7231], ["Hf", 0.4386, 0.4051, 0.7399], ["O", 0.0648, 0.469, 0.8329], ["Si", 0.0677, 0.1362, 0.8091], ["Hf", 0.1735, 0.0631, 0.8598], ["Hf", 0.9909, 0.2002, 0.9274], ["O", 0.8679, 0.6708, 0.6665], ["O", 0.621, 0.6533, 0.913], ["Hf", 0.0187, 0.6728, 0.9357], ["O", 0.9983, 0.3421, 0.8992], ["O", 0.6625, 0.3424, 0.9629], ["O", 0.494, 0.9981, 0.6641], ["O", 0.9505, 0.7925, 0.8996], ["Hf", 0.6279, 0.9937, 0.937], ["O", 0.5039, 0.5164, 0.6652], ["N", 0.2822, 0.6645, 0.7192], ["O", 0.8284, 0.1603, 0.9608], ["O", 0.2853, 0.7124, 0.8496], ["Si", 0.9702, 0.1266, 0.7447], ["O", 0.3398, 0.149, 0.9667], ["O", 0.1725, 0.842, 0.6648], ["N", 0.6524, 0.4219, 0.7356], ["Hf", 0.3628, 0.5121, 0.9372], ["Hf", 0.3318, 0.8786, 0.8785], ["O", 0.2138, 0.1471, 0.7924], ["O", 0.4422, 0.3537, 0.9159], ["O", 0.6681, 0.3546, 0.6638], ["O", 0.1547, 0.8262, 0.9623], ["Hf", 0.7771, 0.8114, 0.8234], ["O", 0.1366, 0.8217, 0.7818], ["O", 0.3284, 0.6716, 0.6639], ["O", 0.0039, 0.9893, 0.6658], ["Hf", 0.4763, 0.6455, 0.6942], ["Hf", 0.813, 0.8332, 0.9337], ["O", 0.7315, 0.6691, 0.8589], ["O", 0.4882, 0.9945, 0.9647], ["O", 0.3206, 0.4336, 0.7102], ["N", 0.5514, 0.644, 0.739], ["O", 0.112, 0.1397, 0.8994], ["Hf", 0.6931, 0.0653, 0.8699], ["O", 0.6627, 0.1485, 0.9065], ["O", 0.3788, 0.2005, 0.8445], ["N", 0.67, 0.8466, 0.961], ["Hf", 0.6997, 0.0344, 0.696], ["O", 0.9897, 0.9998, 0.9595], ["N", 0.6386, 0.8338, 0.6716], ["Hf", 0.5786, 0.1873, 0.7442], ["O", 0.0613, 0.0346, 0.7401], ["O", 0.155, 0.6848, 0.9012], ["Hf", 0.1462, 0.5151, 0.8765], ["O", 0.5139, 0.5031, 0.9652], ["O", 0.9919, 0.4828, 0.6659], ["Hf", 0.1368, 0.6714, 0.7509], ["O", 0.2662, 0.6712, 0.786], ["N", 0.4733, 0.592, 0.8287], ["O", 0.5057, 0.8595, 0.8981], ["N", 0.7227, 0.2703, 0.7806], ["O", 0.1849, 0.8637, 0.7229], ["N", 0.9809, 0.9795, 0.8295], ["Hf", 0.3362, 0.8492, 0.6948], ["N", 0.8039, 0.9987, 0.7313], ["O", 0.7337, 0.2412, 0.7113], ["N", 0.184, 0.3203, 0.9553]]}, "definitions": "The barrier for holes is the channel's valence edge less the insulator's, and that for electrons is the insulator's conduction edge less the channel's. By our own rule, the glass's valence edge passes over one filled level for every 20 anions, which in oxides usually puts it 0.2 to 0.7 eV under the highest, and with nitrogen can put it further. Its conduction edge passes over up to as many empty levels that are spread over fewer than ten atoms.", "run_times": ["r²SCAN and HSE06 on the channel's crystal (8 atoms): 8 s on 16 vCPUs (Intel Xeon).", "melt, quench and vibrations of the glass with PET-MAD, 6 runs (107 atoms): 871 to 2,624 s each on 4 vCPUs (AMD EPYC, Intel Xeon).", "r²SCAN relaxation of the glass in the DFT code, 6 runs (107 atoms): 244 to 1,054 s each on 16 vCPUs (AMD EPYC, Intel Xeon).", "levels of the glass in the DFT code, once with HSE06 and twice with dielectric-dependent PBE0, 6 runs (107 atoms): 476 to 722 s each on 16 vCPUs (AMD EPYC, Intel Xeon).", "melt and quench of the insulator on the channel with PET-MAD, 10 runs (272 atoms): 1,197 to 1,606 s each on 16 vCPUs (AMD EPYC).", "r²SCAN relaxation of the stack in the DFT code, 10 runs (368 atoms): 251 to 639 s each on 16 vCPUs (Intel Xeon)."]}